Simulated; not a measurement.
{"formula": "Y2MgCoO6", "space_group": "P2_1/c", "property": "electronic permittivity and Born charges", "method": {"name": "HSE06 perturbation theory, with the ions held, on the structure from r²SCAN+U (U = 2.3 eV on Co), in its magnetic order", "program": "dft", "known_error": "In our tests of HSE06 on 15 magnetic insulators, beside four in which it gave no value or didn't finish, the electronic permittivity was typically 6% from the measured one, and no crystal's mean error was much over 10%, except in two compounds of Eu, whose values were 20 and 51% too high."}, "notes": ["The indices and the reflectance, at normal incidence, hold well below the gap and above the vibrations, and the polarisability is by Clausius and Mossotti's relation. A single permittivity is a mean over directions, and the single index and the reflectance follow from the mean electronic permittivity. The principal indices are listed lowest first, and the birefringence is their spread.", "Tensors have x along a and y in the plane of a and b, and a Born tensor is that of the atom at its site's listed position, with a row for each direction of the field. An element's sites are numbered in the structure's order.", "The structure's stability wasn't tested in HSE06.", "The remaining notes are on the crystal's structure and ground state.", "In our tests on oxides, the gap in r²SCAN with a U missed measured ones by 0.5 eV on average, and was about as often too wide as too narrow.", "r²SCAN+U can choose the wrong magnetic order, or give one to a crystal that really has none."], "values": {"electronic_permittivity": 4.92, "refractive_index": 2.22, "principal_refractive_indices": [2.194, 2.222, 2.236], "birefringence": 0.042, "reflectance_below_the_gap": 0.143, "electronic_polarisability_Å3_per_formula_unit": 14.5, "electronic_permittivity_tensor": [[4.89, 0, -0.06], [0, 5.0, 0], [-0.06, 0, 4.86]], "born_charges_e": [{"site": "Y", "mean": 3.85, "tensor": [[3.96, -0.22, -0.29], [-0.3, 3.89, 0.18], [0.13, 0.52, 3.69]]}, {"site": "Mg", "mean": 2.58, "tensor": [[2.48, -0.37, 0.53], [0.37, 2.7, 0.05], [-0.46, 0.2, 2.55]]}, {"site": "Co", "mean": 3.13, "tensor": [[2.95, -0.04, 0.1], [-0.18, 3.26, -0.27], [-0.07, -0.06, 3.18]]}, {"site": "O1", "mean": -2.24, "tensor": [[-2.14, -0.23, -0.46], [-0.35, -1.85, 0.29], [-0.44, 0.2, -2.73]]}, {"site": "O2", "mean": -2.22, "tensor": [[-2.58, 0.36, 0.08], [0.37, -2.16, -0.16], [0.21, -0.06, -1.93]]}, {"site": "O3", "mean": -2.24, "tensor": [[-1.96, -0.37, 0.36], [-0.42, -2.86, 0.45], [0.36, 0.36, -1.9]]}]}, "structure": {"cell": {"a": 5.219, "b": 5.494, "c": 9.104, "beta": 124.88}, "sites": [["Y", "4e", 0.2659, 0.0667, 0.7488], ["Mg", "2a", 0, 0, 0], ["Co", "2d", 0.5, 0, 0.5], ["O", "4e", 0.1617, 0.0318, 0.2608], ["O", "4e", 0.2563, 0.6892, 0.0491], ["O", "4e", 0.3693, 0.2108, 0.054]], "relaxed_in": "r²SCAN+U (U = 2.3 eV on Co)", "starting_structure": "a calculated one from the Alexandria database"}, "ground_state": {"method": "r²SCAN+U", "program": "dft", "energy_above_hull_meV_per_atom": 16, "magnetic_order": "antiferromagnetic"}, "run_times": {"this_property": ["HSE06 single point (40 atoms, 12 k-points, spin-polarised): 30 min on 16 vCPUs (Intel Xeon).", "HSE06 DFPT permittivity and Born charges with their ground state (40 atoms, 12 k-points, further k-points of its own for the field's response, spin-polarised): 23 min on 32 vCPUs (Intel Xeon).", "Together these used 20 vCPU-hours."]}}